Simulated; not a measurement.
{"formula": "ZnSe", "space_group": "R3m", "property": "Seebeck coefficient against doping and temperature", "of": {"carriers": "electrons"}, "method": {"name": "Boltzmann equation at a constant relaxation time, on r²SCAN's bands with spin–orbit coupling", "program": "The DFT code and BoltzTraP2 26.3.1", "known_error": "In our only tests with gaps over 1 eV in r²SCAN, on three oxides and TiCoSb, whose gaps reach 2.2 eV, it fell short of all 14 measured coefficients, typically by a third. Our checks add no k-points between the lines that a note describes, so a value can occasionally be off by several times what they show, above all where many bands cross near an edge, as in a supercell."}, "notes": ["Each mass is that of one parabolic band with as many electrons and the same conductivity or Seebeck coefficient.", "The values without an axis are for grains of all orientations side by side.", "While one sign of carrier conducts, the coefficient depends on how the relaxation time changes with energy, and not on its length. The second set of values has scattering in proportion to the density of states, which in doped crystals missed measurements by more, nearly always falling short, and sometimes had the wrong sign.", "The highest power factor is sought among the dopings of 10¹⁷ to 10²¹ per cm³ that give the coefficient the carriers' own sign, and leave the Fermi level within 0.5 eV of the gap.", "Doping only moves the Fermi level in the static crystal's bands, which is crude at 10²¹ per cm³. Phonon drag and polarons are left out, and whether the crystal can be so doped or so heated isn't calculated.", "The remaining notes are on the crystal's structure and ground state.", "The gap in r²SCAN is typically 20 to 30% too narrow, by our tests."], "caution": "Some of these results are doubtful; see the notes after them.", "values": {"net_doping_per_cm3": [1e+18, 1e+19, 1e+20, 1e+21], "seebeck_coefficient_microvolt_per_K": {"300 K": [-235, -82, -22, null], "600 K": [-324, -146, -44, null], "900 K": [-380, -193, -65, null]}, "seebeck_coefficient_with_scattering_by_density_of_states_microvolt_per_K": {"300 K": [-189, -50, -6, null], "600 K": [-271, -99, -13, null], "900 K": [-322, -138, -21, null]}, "seebeck_coefficient_by_axis_microvolt_per_K": {"a": {"300 K": [-235, -82, -22, null], "600 K": [-324, -146, -44, null], "900 K": [-379, -193, -65, null]}, "c": {"300 K": [-235, -82, -22, null], "600 K": [-324, -146, -44, null], "900 K": [-380, -194, -66, null]}}, "conductivity_over_relaxation_time_1e18_per_ohm_m_s": {"300 K": [0.21, 1.9, 14, null], "600 K": [0.19, 1.8, 14, null], "900 K": [0.18, 1.7, 13, null]}, "conductivity_over_relaxation_time_by_axis_1e18_per_ohm_m_s": {"a": {"300 K": [0.2, 1.9, 13, null], "600 K": [0.19, 1.8, 13, null], "900 K": [0.17, 1.7, 13, null]}, "c": {"300 K": [0.22, 2.0, 15, null], "600 K": [0.21, 1.9, 14, null], "900 K": [0.19, 1.8, 14, null]}}, "undoped_seebeck_coefficient_microvolt_per_K": {"900 K": -734}, "undoped_seebeck_coefficient_with_scattering_by_density_of_states_microvolt_per_K": {"900 K": -995}, "undoped_seebeck_coefficient_by_axis_microvolt_per_K": {"a": {"900 K": -710}, "c": {"900 K": -778}}, "undoped_conductivity_over_relaxation_time_1e18_per_ohm_m_s": {"900 K": 6.9e-05}, "undoped_conductivity_over_relaxation_time_by_axis_1e18_per_ohm_m_s": {"a": {"900 K": 6.8e-05}, "c": {"900 K": 7.2e-05}}, "undoped_carriers_of_each_sign_per_cm3": {"900 K": 330000000000000.0}, "fermi_level_above_the_conduction_band_bottom_eV": {"300 K": [0.0, 0.12, 0.48, null], "600 K": [-0.06, 0.1, 0.47, null], "900 K": [-0.15, 0.06, 0.46, null]}, "conductivity_mass_in_electron_masses": {"300 K": [0.14, 0.15, 0.21, null], "600 K": [0.15, 0.15, 0.21, null], "900 K": [0.16, 0.16, 0.21, null]}, "seebeck_mass_in_electron_masses": {"300 K": [0.13, 0.13, 0.16, null], "600 K": [0.13, 0.14, 0.16, null], "900 K": [0.14, 0.14, 0.16, null]}, "highest_power_factor_over_relaxation_time_1e10_W_per_m_K2_s": {"300 K": 1.4, "600 K": 3.9, "900 K": 7.0}, "doping_at_that_power_factor_per_cm3": {"300 K": 4e+18, "600 K": 1e+19, "900 K": 2e+19}, "seebeck_coefficient_at_that_power_factor_microvolt_per_K": {"300 K": -134, "600 K": -136, "900 K": -136}, "gap_of_these_bands_eV": 1.78}, "structure": {"cell": {"a": 4.002, "c": 29.531}, "sites": [["Zn", "3a", 0, 0, 0], ["Zn", "3a", 0, 0, 0.2224], ["Zn", "3a", 0, 0, 0.4446], ["Se", "3a", 0, 0, 0.0833], ["Se", "3a", 0, 0, 0.3054], ["Se", "3a", 0, 0, 0.5279]], "relaxed_in": "r²SCAN", "starting_structure": "a calculated one from the Alexandria database"}, "ground_state": {"method": "r²SCAN", "program": "dft", "energy_above_hull_meV_per_atom": 0, "magnetic_order": "none"}, "notes_on_the_results": {"notes": ["The bands have a gap of 1.78 eV, against a gap of 1.90 eV without spin–orbit coupling.", "Within 0.3 eV of their bottom, the conduction bands have minima at Γ (one valley).", "The sums count the calculated bands' states within 1.2 eV of the band edges, with BoltzTraP2's limit on the Fermi function's argument (fd._FD_XMAX) set to 60. For the second set, our script finds the mean squared velocity at each energy in bins of 0.005 meV, on up to eight randomly shifted k-meshes.", "BoltzTraP2 interpolated the bands from 365 k-points that symmetry leaves distinct, and misses further points near the edges by about 1 meV. The crystal's lattice planes lie up to 9.8 Å apart, so each k-point near a band edge was put on a line of 16 across the zone, at right angles to those planes. As a check, the sums were repeated with lines of half as many, and with a Fourier series that is smoother from one line to the next, each time with other random shifts. That changes the given tables of Seebeck coefficients and conductivities by 3% or less, with a coefficient's size taken as at least 86 μV/K and at most 500.", "The undoped values hang on the gap, and the coefficient above all on the assumption that electrons and holes have the same relaxation time. At 900 K they hold only for a perfect crystal, since a real one's defects can outnumber so few carriers. At 300 and 600 K so few carriers cross the gap that they aren't given.", "A null Seebeck coefficient at one doping is where the Fermi level would lie over 0.5 eV beyond the gap, which wasn't calculated."]}, "run_times": {"this_property": ["r²SCAN+SOC single point with band energies, 2 runs (6 atoms, 100 k-points): 10 s (bands at 41 k-points) and 14 s (bands at 48 k-points) on 16 vCPUs (Intel Xeon).", "r²SCAN+SOC single point with band energies, 2 runs (6 atoms, 100 k-points): 25 s (bands at 3 k-points) and 27 s (bands at 12 k-points) on 4 vCPUs (Intel Xeon).", "r²SCAN+SOC single point with band energies, 2 runs (6 atoms, 100 k-points): 97 s (bands at 144 k-points) and 1.8 min (bands at 143 k-points) on 4 vCPUs (Intel Xeon).", "BoltzTraP2, band interpolation and Boltzmann transport, 3 runs (6 atoms, 18 bands): from 60 s to 70 s (both of those: 365 irreducible k-points) on 4 vCPUs (Intel Xeon), summing to 3.2 min.", "BoltzTraP2, band interpolation and search for valleys (6 atoms, 18 bands, 84 irreducible k-points): 18 s on 4 vCPUs (AMD EPYC).", "Together these used 37 vCPU-minutes."]}}